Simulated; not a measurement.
{"formula": "NiCoSnF6", "space_group": "P312", "property": "Mössbauer parameters", "of": {"nucleus": "119Sn"}, "method": {"name": "r²SCAN", "program": "dft", "known_error": "In our tests its isomer shifts missed 27 measured ones by 0.12 mm/s on average, and its splittings were typically a quarter off, and too large for tin(II)."}, "notes": ["The parameters are for atoms at rest. Velocities are for the γ ray of 23.87 keV. They are calculated without the U, on the structure and in the magnetic order that r²SCAN+U gave. The splitting has the sign of eQVzz, for the excited level's tabulated quadrupole moment Q of −132 mb (Stone, IAEA, INDC(NDS)-0833, 2021).", "The hyperfine field rests on the calculated magnetic order, leaves out its orbital and dipolar parts, and isn't given as a value. At Sb in Pd₂MnSb it was 15% too large (Phys. Rev. C 13, OSTI 7362589).", "The isomer shift is against CaSnO₃ or SnO₂, from the density at the nucleus by a straight line that is fitted to the measured shifts of 27 sites. How well it ranks similar crystals hasn't been tested.", "Spin–orbit coupling is left out, which can move the gradients at and beside Sn. In our tests it moved some heavy elements' by next to nothing, and Bi's in Bi₂Se₃ by over half.", "The gradients are those of the magnetic state, whose order, uneven filling of the orbitals or slight distortion can give a site a gradient or an asymmetry that the structure's symmetry forbids.", "The remaining notes are on the crystal's structure and ground state.", "In our tests on five chlorides and bromides, the gap in r²SCAN with a U was up to 1.5 eV too narrow. We have tested no fluoride, whose gap may be several eV too narrow.", "r²SCAN+U can choose the wrong magnetic order, or give one to a crystal that really has none."], "caution": "The crystal's structure or ground state is in some doubt; see the notes after the results.", "values": {"sites": {"Sn": {"isomer_shift_mm_per_s": 4.58, "quadrupole_splitting_mm_per_s": 0.19, "Vzz_1e21_V_per_m2": -2.33, "asymmetry": 0, "Vzz_axis": "along c", "contact_hyperfine_field_T": null}}}, "structure": {"cell": {"a": 5.327, "c": 5.112}, "sites": [["Ni", "1a", 0, 0, 0], ["Co", "1c", "1/3", "2/3", 0], ["Sn", "1f", "2/3", "1/3", 0.5], ["F", "6l", 0.0232, 0.3285, 0.2133]], "relaxed_in": "r²SCAN+U (U = 2.4 eV on Ni and 2.3 eV on Co)", "starting_structure": "a calculated one from the Alexandria database"}, "ground_state": {"method": "r²SCAN+U", "program": "dft", "energy_above_hull_meV_per_atom": 56, "magnetic_order": "antiferromagnetic"}, "notes_on_the_results": {"notes": ["At Sn the calculation gives a contact hyperfine field of zero.", "By Löwdin's projections, Sn's valence shell holds 1.95 s and 0.85 p electrons, of which the p orbital along the axis of Vzz holds 0.30 electrons, and the two across it 0.28 each on average. These counts move charge from anions to cations, so they compare only between sites with like neighbours, and to about 0.03 electron. In our tests an imbalance of under 0.2 electron followed the gradient poorly. In a few test crystals an s electron was worth about +3.6 mm/s of shift, and a p electron −0.4.", "The remaining notes are on the crystal's structure and ground state.", "The electrons with a U may settle in several states, and this is the lowest that a search found in this cell."]}, "run_times": {"this_property": ["r²SCAN single point (18 atoms, 48 k-points, spin-polarised): 33 s on 4 vCPUs (AMD EPYC).", "r²SCAN single point, 2 runs (18 atoms, 196 k-points, spin-polarised): 21 to 29 s each on 16 vCPUs (AMD EPYC).", "r²SCAN single point with electric field gradients (18 atoms, 196 k-points, spin-polarised): 25 s on 16 vCPUs (AMD EPYC).", "Together these used 22 vCPU-minutes."]}}